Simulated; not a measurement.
{"formula": "Ca2PuTe3", "space_group": "Immm", "property": "orbital make-up of the electronic states", "method": {"name": "r²SCAN+rVV10, with Löwdin's projections of the states", "program": "our DFT code", "known_error": "In our tests on 61 crystals, our DFT code and VASP agreed within 0.05 eV on a centre and 1 point on a share nine times in ten, but another choice of orbitals often changes a share by 10 to 60% of itself, and typically moves a centre by 0.1 eV, or by 0.3 for an early metal's d and 0.7 for a metal's p."}, "notes": ["Our DFT code projects the states on free atoms' orbitals, made orthogonal by Löwdin's method, and our own script averages over energy, so counts and shares are approximate.", "A shell's centre is the mean energy of the middle 80% of its filled states, over all its element's atoms, and its marks are the means around their 10% and 90% points. Its count includes its share of the bonds, so a formally empty shell has one too.", "Energies are from the Fermi level, and states are counted down to −12 eV, or −17 for Pu 6d, Te 5s and Te 5p. A shell may have gaps between its marks, so its centre is a mean and needn't be a level. Weight in a distant band can pull a mark far out, and the centre too.", "In reality the 5f states of Pu are much changed by spin–orbit coupling and by correlation, which are left out, so their figures are only a rough guide.", "Densities of states are of both spins, and are converged to about 5%, except beside narrow peaks and in dips. Those at the Fermi level are averaged over about 0.1 eV, so beside a steep edge they take in its tail.", "The rest of the states lies in shells that aren't named, such as most elements' outer s, or in no orbital, as between the atoms. Most metals' empty p shells aren't projected on, so their neighbours' counts and shares take in part of that weight.", "The empty d shell of Ca is projected on for the shares, and not for the counts.", "The d shells of Ca and Pu are wide enough to take in part of the neighbours' states, so their weight in the filled states and at the Fermi level can be too high.", "These states are calculated without spin–orbit coupling, which would split Te 5p.", "The remaining notes are on the crystal's structure and ground state.", "A partly filled 5f shell has several states in r²SCAN, and a calculation can end in one that is up to 0.1 eV per atom above the lowest, with another gap and another ranking of the magnetic orders. In our tests, r²SCAN's volumes for metals with moments on plutonium ran from 6% too small to 10% too large.", "The ground state's moments on plutonium are the spins alone, without the orbital moments that spin–orbit coupling brings. The real moments on plutonium, and their order, may be quite different, and in many such metals they vanish.", "DFT can miss strong correlation in the 5f bands of plutonium, so the real states at the Fermi level may be quite different.", "r²SCAN+rVV10 can give a metal moments that are too large, or that the real one lacks, and can choose the wrong order."], "caution": "The crystal's structure or ground state is in some doubt; see the notes after the results.", "structure": {"cell": {"a": 4.477, "b": 6.365, "c": 13.507}, "sites": [["Ca", "4i", 0, 0, 0.3337], ["Pu", "2a", 0, 0, 0], ["Te", "2d", 0.5, 0, 0.5], ["Te", "4j", 0.5, 0, 0.1686]], "relaxed_in": "r²SCAN+rVV10", "starting_structure": "a calculated one from the Alexandria database"}, "values": {"filled_shells": {"Pu 6d": {"electrons_per_atom": 2.0, "centre_eV": null, "lower_mark_eV": null, "upper_mark_eV": -1.4}, "Pu 5f": {"electrons_per_atom": 5.7, "centre_eV": -0.68, "lower_mark_eV": -1.4, "upper_mark_eV": -0.2}, "Te 5s": {"electrons_per_atom": 1.7, "centre_eV": -12.01, "lower_mark_eV": -12.3, "upper_mark_eV": -11.7}, "Te 5p": {"electrons_per_atom": 5.0, "centre_eV": -3.62, "lower_mark_eV": -4.8, "upper_mark_eV": -2.8}}, "states_at_the_fermi_level_per_eV_per_atom": 0.3, "mean_states_per_eV_per_atom_in_ranges_from_the_fermi_level": {"−1.5 to 0 eV": 0.67, "−0.3 to 0 eV": 1.04, "0 to 0.3 eV": 0.27, "0 to 1.5 eV": 0.48}, "shares_at_the_fermi_level_percent": {"Pu 5f": 65, "Pu 6d": 16, "Ca 3d": 12, "Te 5p": 5, "the rest": 2}, "states_at_the_fermi_level_per_eV_per_atom_of_its_element": {"Ca 3d": 0.11, "Pu 6d": 0.28, "Pu 5f": 1.19, "Te 5s": 0.001, "Te 5p": 0.03}}, "ground_state": {"method": "r²SCAN+rVV10", "program": "our DFT code", "energy_above_hull_meV_per_atom": 32, "magnetic_order": "antiferromagnetic", "kind_of_order_is_decided_in_this_method": false}, "notes_on_the_results": {"notes": ["Part of Pu 6d lies far down, among the s bands, which pull its lower mark down to −12.0 eV, and can pull its centre too, which comes out at −4.84 eV, so neither is given as a value.", "Within 1.5 eV of the Fermi level the density of states, per eV and atom and averaged over about 0.1 eV, is highest (2.25) at −0.95 eV. It stays above half of that from −1.08 to −0.88 eV. Unaveraged, it is under 0.002, as in a gap or a very light band, from about −2.08 to −1.13 eV.", "The remaining notes are on the crystal's structure and ground state.", "The magnetic order is undecided, since the lowest states are too close to rank with confidence.", "Spin–orbit coupling takes the ground state's density of states at the Fermi level from 0.30 to 0.54 per eV per atom. So large a change may come from a sharp peak, and is then unreliable."]}, "run_times": {"this_property": ["Our DFT code, r²SCAN+rVV10 single point with density of states, 2 runs (24 atoms, 144 k-points, 495-point k-mesh for the density of states, spin-polarised): 15 to 16 min each on 16 vCPUs (Intel Xeon).", "Of these, the runs added for the analysis of the shells (methods run: r²SCAN+rVV10) used 4.2 vCPU-hours.", "Of these, the runs added for the analysis of the Fermi level (methods run: r²SCAN+rVV10) used 4.1 vCPU-hours.", "A calculation may also rest on runs that weren't added for it."]}}